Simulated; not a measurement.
{"formula": "InP", "space_group": "F-43m", "property": "an insulator's gap by GW with its levels iterated, and r²SCAN's screening held", "method": {"name": "evGW₀, starting from the crystal as relaxed in r²SCAN+rVV10", "program": "VASP 6.6.1; our DFT code", "as_run": ["evGW₀, by VASP on top of our DFT code's G₀W₀, on the structure that r²SCAN+rVV10 relaxed in our DFT code, without spin–orbit coupling or phonons. The levels in G are iterated, while the orbitals and the screening stay r²SCAN's."], "by_quantity": ["band gap, least direct gap: evGW₀"], "in_general": "The quasiparticle levels are put back into the Green's function until they reproduce themselves, while the orbitals and the screening stay r²SCAN's. That suits s and p semiconductors, and fails where r²SCAN's bands are poor. Spin–orbit coupling and phonons are left out. On nine simple solids it missed measured gaps, with phonons' effect removed, by 0.1 eV on average and 0.4 at worst. Our DFT code calculates the first step and VASP the further cycles. Our own scripts extrapolate the first step in plane waves and k-points, add the cycles' change, and interpolate onto denser bands."}, "notes": ["evGW₀, by VASP on top of our DFT code's G₀W₀, on the structure that r²SCAN+rVV10 relaxed in our DFT code, without spin–orbit coupling or phonons. The levels in G are iterated, while the orbitals and the screening stay r²SCAN's.", "Convergence: the first step is our DFT code's, extrapolated in its k-mesh and basis. What the cycles add to it is VASP's, on 64 k-points with the screening cut off at 100 eV. The numerical error is about ±0.08 eV, its largest part from the first step's extrapolations.", "Spin–orbit coupling on In can narrow the gap by tenths of an eV or more where its p or d states form a band edge, above all a degenerate one."], "values": {"band_gap_by_evGW₀_in_eV": 1.51, "least_direct_gap_by_evGW₀_in_eV": 1.51}, "structure": {"cell": {"a": 5.886}, "sites": [["In", "4a", 0, 0, 0], ["P", "4c", 0.25, 0.25, 0.25]], "relaxed_in": "r²SCAN+rVV10", "starting_structure": "a measured one from the Crystallography Open Database"}, "notes_on_the_results": {"notes": ["Band gap by evGW₀: 1.51 eV, direct, at Γ.", "Between the two edge states r²SCAN gives a gap of 1.09 eV, one step of GW from it gives 1.45 and evGW₀ gives 1.51.", "One step keeps only the share Z of the correction, 0.76 at the top and 0.79 at the bottom, and iterating the levels restores part of the rest."], "on_the_method": {"caveats": ["The numerical error is about ±0.08 eV, its largest part from the first step's extrapolations."], "uncertainty_of_the_calculation": {"band gap": "0.08 eV"}}}, "run_times": {"this_calculation": ["Our DFT code, G₀W₀@r²SCAN quasiparticle energies with their ground state, 6 runs (2 atoms): from 2 s (2×2×2 k-mesh, 125 bands, 100 eV screening cutoff) to 2.4 min (2×2×2 k-mesh, 1,714 bands, 600 eV screening cutoff) on 4 vCPUs (Intel Xeon), summing to 4.8 min.", "Our DFT code, r²SCAN+rVV10 single point with band energies (2 atoms, 6×6×6 k-mesh, bands at 28 k-points): 3 s on 4 vCPUs (Intel Xeon)."]}}